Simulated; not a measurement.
{"formula": "MgAs4", "space_group": "P4_12_12", "property": "point defect", "of": {"defect": "Te on As's site", "site": ["As", "8b", 0.0205, 0.9007, 0.1251]}, "method": {"name": "HSE06 supercell at one k-point, with the atoms held where r²SCAN left them after a search in PBEsol, and corrected for its size", "program": "VASP 6.6.1, with our DFT code for the band gap and the permittivities, and pydefect 0.10.1 for the correction"}, "notes": ["Charges from +1 to −1 were calculated, in a supercell of 80 atoms whose images lie 10.9 Å apart. There, at one mean-value k-point, away from Γ, VASP relaxed eleven defect structures with PBEsol, and then, with r²SCAN, the best at each charge that the defect held. A relaxation stops, often at its first step in the second functional, once it is predicted to gain under 4 meV more in the first or 8 meV in the second, and that gain is counted. One that runs out of steps may have up to 50 meV left. The size correction (after Kumagai and Oba) uses a static permittivity of 12.5 to 15.4 by axis. Of two sites it is on the one that is lowest at a charge of +1, by 0.34 eV in PBEsol. Its other charges were started only there, and on another site its levels may differ.", "Only the nearest neighbours are listed, so longer bonds may be left out.", "The remaining notes are on the crystal's structure and ground state.", "The gap in r²SCAN is typically 20 to 30% too narrow, by our tests."], "caution": "Some of these results are doubtful; see the notes after them.", "values": {"host_band_gap_eV": 1.47, "stable_charges": [1, 0], "further_charges_may_be_stable": true, "transition_levels": [{"charges": "+1/0", "above_valence_band_eV": null, "below_conduction_band_eV": null}]}, "structure": {"cell": {"a": 5.435, "c": 15.895}, "sites": [["Mg", "4a", 0.1974, 0.1974, 0], ["As", "8b", 0.0205, 0.9007, 0.1251], ["As", "8b", 0.0692, 0.676, 0.7975]], "relaxed_in": "r²SCAN", "starting_structure": "a measured one from the Crystallography Open Database"}, "ground_state": {"method": "r²SCAN", "program": "our DFT code", "energy_above_hull_meV_per_atom": 0, "magnetic_order": "none"}, "notes_on_the_results": {"notes": ["VASP then ran HSE06 on two of the defect's structures and on the perfect cell, with the atoms held. Those are the states that were stable in r²SCAN or might become so, and the hybrid hasn't tested any other charge. The valence-band top is the perfect cell's highest level, moved by r²SCAN's step from its k-point to the true top, and the gap of 1.5 eV is HSE06's by our DFT code.", "A carrier is widely spread in the hybrid. In so small a cell its exchange with itself and the size correction then make its level too deep, so that isn't settled.", "As the Fermi level rises through the gap, the defect's charge goes from +1 to 0. (+1/0) isn't settled, and came out 1.23 eV above the valence-band top and 0.25 eV below the conduction-band bottom. No negative state was found to be stable in the gap.", "Counting from the valence-band top, the study from r²SCAN's energies, in the same gap, has (+1/0) at 1.27 eV.", "At a charge of +1, it has 2 As at 2.63 Å and 2 Mg at 2.93 Å, where As had 2 As at 2.43 Å and 2 Mg at 2.74 Å. At a charge of 0, with one unpaired electron and 35% of the atoms' spin on one As and one Te, it has 2 As at 2.65 to 2.70 Å and 2 Mg at 2.88 Å, where As had 2 As at 2.43 Å and 2 Mg at 2.74 Å.", "At a charge of 0 a carrier has a wide orbital, which in so small a cell gains up to 0.07 eV too much by exchange with itself, so it may be bound that much less.", "At a charge of −1 the extra electrons spread widely from each of the search's usual starting structures that settled in PBEsol, whose conduction band lies too low. So four distorted starting structures were relaxed again at a k-point where that band lies 0.30 eV higher. The lowest structure that kept those electrons localised gave no such state back at the usual k-point, with its atoms held. A DX centre isn't ruled out."], "on_the_method": {"known_error": "Twenty donors' levels were 0.13 eV from measured ones on average, but the eight deeper than 0.1 eV were 0.3 off and the worst 1.2."}}, "run_times": {"this_property": ["Our DFT code, r²SCAN single point (20 atoms, 18 k-points): 17 s on 4 vCPUs (Intel Xeon).", "Our DFT code, HSE06 single point with band energies (20 atoms, 36 k-points, bands at 3 k-points): 4.5 min on 16 vCPUs (Intel Xeon).", "Our DFT code, r²SCAN single point with band energies (20 atoms, 36 k-points, bands at 4 k-points): 36 s on 4 vCPUs (Intel Xeon).", "Our DFT code, r²SCAN DFPT Γ-point phonons, permittivity and Born charges with their ground state (20 atoms, 50 k-points, further k-points of its own for the field's response): 3.2 min on 16 vCPUs (AMD EPYC).", "pydefect, finite-size charge corrections, 13 runs: 2 to 3 s each on 4 vCPUs (AMD EPYC), summing to 29 s.", "Its runs, timed or not, include those on the perfect crystal, and the semilocal search for the defect's structures."]}}